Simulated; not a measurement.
{"material": "P6₃/mmc NiSb(10-11) on P4/mmm MnPt(001)", "family": "joints between two conductors", "design": {"substrate": "MnPt", "film": "NiSb", "fit": 1}, "method": "One abrupt interface between two stoichiometric slabs in vacuum, at 0 K, with the film strained to the substrate. Indices are on the axes of each space group's standard setting. Each crystal was relaxed beforehand in r²SCAN+rVV10 in VASP. The learned potential PET-MAD ranked its faces and endings, and with D3 chose the arrangement, and but for magnetic metals and some other magnets set the film's thinning and inner displacements and each slab's far face, which DFT holds as they are. r²SCAN+rVV10 in our DFT code (PAW, 480 eV, dipole correction) relaxed up to 6 Å on each side of the interface, and the same atoms of each slab alone, for up to three pairs of endings. The values are those of the pair with the highest work of separation less the cost of its two cuts, which is the potential's less what the bare slabs gain in DFT.", "check_against_measurements": {"summary": "The works were compared with published values for 30 pairs. The 6 pairs of solid elements, whose values rest on estimated surface energies, were 0.27 J/m² off (root mean square), but the 24 of a metal on a carbide, nitride or boride, mostly measured as liquid drops and then raised by 28% (the median by which the solid metals' calculated surface energies exceed their liquids' measured surface tensions), were 1.3 J/m² too high on average, and their differences hardly beat predicting none (1.15 against 1.26 J/m²). The work functions of 41 faces, nearly all of elements, were 0.31 eV off, and 0.11 eV too low on average. Works between other compounds, and the distance, are unchecked. About a fifth of the library was added after this comparison: most of its magnets, ordered alloys and semimetals, every crystal of over 24 atoms, and those with Pr, Nd or a noble gas.", "properties": {"work of separation": {"bar": "missed, with an error in a change of 1.18 J/m², against a bar of 0.45 and 1.44 for predicting no change", "least_change_taken_as_resolved": "1.45 J/m²"}, "contact potential": {"bar": "missed, with an error in a change of 0.41 eV, against a bar of 0.30 and 0.82 for predicting no change", "least_change_taken_as_resolved": "0.45 eV"}}}, "warnings": ["r²SCAN often makes a magnetic metal's moments too large, as it may MnPt's.", "Nothing tests how far the two crystals would react in time, or whether this interface could be grown. Other faces, endings or oxygen contents can give very different values."], "substrate": {"formula": "MnPt", "space_group": "P4/mmm", "lattice_lengths_A": [2.826, 2.826, 3.649], "face": "(001)", "cells_in_the_ending": 1, "outer_planes_before_relaxing": "Pt₂, Mn₂ at 1.8 Å", "on_the_relaxed_bare_face": "each element's outermost atom lies at a depth of 0.0 Å for Pt and 1.7 Å for Mn", "bare_work_function_eV": 5.16}, "film": {"formula": "NiSb", "space_group": "P6_3/mmc", "lattice_lengths_A": [3.915, 3.915, 5.102], "face": "(10-11)", "cells_in_the_ending": 1, "outer_planes_before_relaxing": "Ni, NiSb at 1.3 Å, Sb at 1.6 Å, Ni at 2.8 Å", "on_the_relaxed_bare_face": "each element's outermost atom lies at a depth of 0.0 Å for Ni and 0.8 Å for Sb", "note": "The lattice lengths are the unstrained crystal's, and the bare levels the strained film's.", "bare_work_function_eV": 4.44}, "fit": "2 cells of NiSb(10-11) on 3 of MnPt(001), with [1-210] along [110], in 47.9 Å² and 88 atoms; the film is strained by +2.1% and −2.1% in the plane and +0.2% along its normal", "values": {"work_of_separation_J_per_m2": 3.27, "shortest_distance_across_A": 2.56, "contact_potential_eV": -0.71}, "standard_errors": {}, "definitions": {"work_of_separation_J_per_m2": "The energy to part the interface into two relaxed slabs, with the film still strained.", "shortest_distance_across_A": "The shortest distance between an atom of the substrate and one of the film.", "contact_potential_eV": "The film's work function less the substrate's, on the bare faces that join."}, "search": ["the learned potential PET-MAD, with D3's dispersion, relaxed 32 placings of 4 pairs of endings, and has a work of separation of 3.30 J/m² for this one", "MnPt ends, before relaxing and in one cell of its face, in Pt₂, Mn₂ at 1.8 Å", "NiSb ends, before relaxing and in one cell of its face, in Ni, NiSb at 1.3 Å, Sb at 1.6 Å, Ni at 2.8 Å", "the potential has no spin, and was given V in place of Mn", "in the search, magnetic MnPt kept its bulk's structure throughout"], "other_endings": ["in the same DFT with MnPt ending in Mn₂, Pt₂ at 1.8 Å, which ranks 0.16 J/m² behind: contact potential −0.05 eV and work of separation 3.22 J/m², with a bare work function of 4.50 eV for MnPt and Ni–Mn nearest across (its joined cell's furthest atom, of Ni, moved 0.16 Å)", "in the same DFT with MnPt ending in Mn₂, Pt₂ at 1.8 Å and NiSb ending in NiSb, Sb at 0.5 Å, Ni at 1.6 Å, NiSb at 2.9 Å, which ranks 0.88 J/m² behind: contact potential +0.20 eV and work of separation 2.49 J/m², with a bare work function of 4.50 eV for MnPt, a bare work function of 4.70 eV for NiSb and Ni–Mn nearest across (its joined cell's furthest atom, of Ni, moved 0.19 Å)"], "bonding": "shortest distance across 2.56 Å (Ni–Pt, the film's atom first); contacts within 1.17 times their covalent radii and 0.7 Å of both atoms' shortest: Ni–Pt 20.9 per nm² at 2.56–2.80 Å, Sb–Pt 8.4 per nm² at 2.63–3.02 Å", "magnetism": ["bulk MnPt is antiferromagnetic, with 4.0 µB on Mn, which came lowest from 6 collinear starts in VASP's r²SCAN before it was relaxed, by 72 meV for each magnetic atom; longer and non-collinear orders weren't tried, and the real crystal's may differ", "in our DFT code's spheres, which differ from VASP's, its magnetic atoms nearest the interface have 3.9 to 4.0 µB on Mn, against 4.0 µB on Mn at the bare face; inside the slab they have 4.0 µB on Mn", "MnPt's cells are counted as magnetic ones, and its slab's moments needn't cancel", "with spins started as in the bulk, the joined cell has 0.0 µB, and its parts 0.0"], "moments_of_the_structures_atoms_bohr_magnetons": [4.27, -4.27, 0.0, -0.0, 4.03, -4.03, 0.0, -0.0, 4.02, -4.02, -0.0, -0.0, 3.94, -3.96, 0.02, 0.04, 4.27, -4.27, 0.0, -0.0, 4.03, -4.03, 0.0, -0.0, 4.02, -4.02, 0.0, 0.0, 3.94, -3.94, 0.02, -0.02, 4.27, -4.27, 0.0, -0.0, 4.03, -4.03, 0.0, -0.0, 4.02, -4.02, 0.0, -0.0, 3.96, -3.94, -0.04, -0.02, 0.0, -0.01, -0.0, 0.03, -0.0, -0.02, 0.0, 0.01, 0.0, 0.0, 0.0, 0.01, 0.0, -0.05, -0.0, -0.05, 0.0, 0.01, -0.0, -0.21, -0.0, 0.01, 0.0, -0.03, 0.0, 0.02, -0.0, -0.01, -0.0, -0.0, -0.0, -0.01, -0.0, 0.05, 0.0, 0.05, -0.0, -0.01, 0.0, 0.21], "structure": {"cell_A": [[3.996, 0.0, 0.0], [0.0, 11.988, 0.0], [0.0, 0.0, 40.32]], "symbols": "Mn Mn Pt Pt Mn Mn Pt Pt Mn Mn Pt Pt Mn Mn Pt Pt Mn Mn Pt Pt Mn Mn Pt Pt Mn Mn Pt Pt Mn Mn Pt Pt Mn Mn Pt Pt Mn Mn Pt Pt Mn Mn Pt Pt Mn Mn Pt Pt Sb Ni Sb Ni Sb Ni Sb Ni Sb Ni Sb Ni Sb Ni Sb Ni Sb Ni Sb Ni Sb Ni Sb Ni Sb Ni Sb Ni Sb Ni Sb Ni Sb Ni Sb Ni Sb Ni Sb Ni", "substrate_atoms": 48, "positions_from_the_learned_potential_A": [[0.0, 0.0, 6.61], [2.0, 2.0, 6.61], [2.0, 0.0, 8.43], [0.0, 2.0, 8.43], [0.0, 0.0, 10.26], [2.0, 2.0, 10.26], [2.0, 0.0, 12.08], [0.0, 2.0, 12.08], [0.0, 0.0, 13.91], [2.0, 2.0, 13.91], [2.0, 0.0, 15.73], [0.0, 2.0, 15.73], [0.0, 0.0, 17.56], [2.0, 2.0, 17.56], [2.0, 0.0, 19.38], [0.0, 2.0, 19.38], [0.0, 4.0, 6.61], [2.0, 5.99, 6.61], [2.0, 4.0, 8.43], [0.0, 5.99, 8.43], [0.0, 4.0, 10.26], [2.0, 5.99, 10.26], [2.0, 4.0, 12.08], [0.0, 5.99, 12.08], [0.0, 4.0, 13.91], [2.0, 5.99, 13.91], [2.0, 4.0, 15.73], [0.0, 5.99, 15.73], [0.0, 4.0, 17.56], [2.0, 5.99, 17.56], [2.0, 4.0, 19.38], [0.0, 5.99, 19.38], [0.0, 7.99, 6.61], [2.0, 9.99, 6.61], [2.0, 7.99, 8.43], [0.0, 9.99, 8.43], [0.0, 7.99, 10.26], [2.0, 9.99, 10.26], [2.0, 7.99, 12.08], [0.0, 9.99, 12.08], [0.0, 7.99, 13.91], [2.0, 9.99, 13.91], [2.0, 7.99, 15.73], [0.0, 9.99, 15.73], [0.0, 7.99, 17.56], [2.0, 9.99, 17.56], [2.0, 7.99, 19.38], [0.0, 9.99, 19.38], [2.0, 2.81, 33.71], [2.0, 7.21, 33.27], [3.99, 5.67, 33.29], [3.99, 3.38, 32.05], [2.0, 7.08, 30.82], [0.0, 5.45, 30.65], [2.0, 3.79, 30.47], [0.0, 7.52, 29.21], [0.0, 5.24, 28.05], [2.0, 3.6, 27.83], [2.0, 7.95, 27.6], [2.0, 5.68, 26.41], [2.0, 3.4, 25.23], [2.0, 7.76, 25.01], [4.0, 6.11, 24.8], [3.99, 3.84, 23.62], [2.0, 7.55, 22.4], [0.0, 5.9, 22.23], [2.0, 4.34, 21.99], [4.0, 8.01, 21.02], [3.99, 8.81, 33.71], [3.99, 1.21, 33.27], [2.0, 11.67, 33.29], [2.0, 9.37, 32.05], [0.0, 1.08, 30.82], [2.0, 11.45, 30.65], [3.99, 9.78, 30.47], [2.0, 1.53, 29.21], [2.0, 11.23, 28.05], [0.0, 9.59, 27.83], [0.0, 1.96, 27.6], [0.0, 11.67, 26.41], [0.0, 9.39, 25.23], [0.0, 1.76, 25.01], [2.0, 0.12, 24.8], [2.0, 9.83, 23.62], [0.0, 1.56, 22.4], [2.0, 11.89, 22.23], [0.0, 10.33, 21.99], [2.0, 2.02, 21.02]], "relaxed_positions_A": [[0.0, 0.0, 6.61], [2.0, 2.0, 6.61], [2.0, 0.0, 8.43], [0.0, 2.0, 8.43], [0.0, 0.0, 10.26], [2.0, 2.0, 10.26], [2.0, 0.0, 12.08], [0.0, 2.0, 12.08], [0.0, 0.0, 13.91], [2.0, 2.0, 13.91], [2.0, -0.01, 15.72], [0.0, 1.99, 15.72], [0.0, 0.02, 17.6], [2.0, 1.96, 17.58], [2.0, -0.02, 19.39], [0.0, 1.98, 19.35], [0.0, 4.0, 6.61], [2.0, 5.99, 6.61], [2.0, 4.0, 8.43], [0.0, 5.99, 8.43], [0.0, 4.0, 10.26], [2.0, 5.99, 10.26], [2.0, 4.0, 12.08], [0.0, 5.99, 12.08], [0.0, 4.0, 13.91], [2.0, 5.99, 13.91], [2.0, 3.99, 15.73], [0.0, 5.99, 15.72], [0.0, 3.98, 17.58], [2.0, 6.01, 17.6], [2.0, 4.0, 19.3], [0.0, 5.97, 19.39], [0.0, 7.99, 6.61], [2.0, 9.99, 6.61], [2.0, 7.99, 8.43], [0.0, 9.99, 8.43], [0.0, 7.99, 10.26], [2.0, 9.99, 10.26], [2.0, 7.99, 12.08], [0.0, 9.99, 12.08], [0.0, 7.99, 13.91], [2.0, 9.99, 13.91], [2.0, 7.99, 15.72], [0.0, 9.99, 15.73], [0.0, 7.96, 17.58], [2.0, 9.97, 17.58], [2.0, 7.97, 19.35], [0.0, 9.99, 19.3], [2.0, 2.81, 33.68], [2.0, 7.2, 33.24], [3.99, 5.67, 33.26], [3.99, 3.38, 32.02], [2.0, 7.07, 30.79], [-0.0, 5.45, 30.62], [2.0, 3.78, 30.44], [0.0, 7.52, 29.18], [0.0, 5.24, 28.02], [2.0, 3.6, 27.8], [2.0, 7.95, 27.57], [2.0, 5.68, 26.38], [2.0, 3.41, 25.17], [2.0, 7.77, 24.98], [4.0, 6.12, 24.77], [4.0, 3.85, 23.56], [2.0, 7.58, 22.34], [0.0, 5.93, 22.19], [2.0, 4.38, 21.9], [4.0, 8.03, 20.95], [3.99, 8.8, 33.68], [3.99, 1.21, 33.24], [2.0, 11.67, 33.26], [2.0, 9.37, 32.02], [0.0, 1.08, 30.79], [2.0, 11.44, 30.62], [3.99, 9.78, 30.44], [2.0, 1.52, 29.18], [2.0, 11.23, 28.02], [0.0, 9.59, 27.8], [0.0, 1.96, 27.57], [0.0, 11.67, 26.38], [0.0, 9.41, 25.17], [0.0, 1.77, 24.98], [2.0, 0.13, 24.77], [2.0, 9.85, 23.56], [0.0, 1.59, 22.34], [2.0, 11.92, 22.19], [0.0, 10.38, 21.9], [2.0, 2.03, 20.95]], "largest_force_eV_per_A": 0.077}, "run_times": ["structure search with the learned potential PET-MAD and D3 (88 atoms): 144 s on 16 vCPUs (AMD EPYC).", "r²SCAN+rVV10 relaxation of a slab in our DFT code, 7 runs (40 to 88 atoms): 49 to 633 s each on 16 vCPUs (AMD EPYC, Intel Xeon).", "r²SCAN+rVV10 single point of a slab in our DFT code, 3 runs (88 atoms): 201 to 369 s each on 60 vCPUs (Intel Xeon).", "r²SCAN+rVV10 single point of a slab in our DFT code, 4 runs (40 to 48 atoms): 49 to 251 s each on 16 vCPUs (AMD EPYC, Intel Xeon)."]}